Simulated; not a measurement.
{"formula": "CoNi3", "space_group": "P6_3/mmc", "property": "magnetocrystalline anisotropy and orbital moments", "method": {"name": "r²SCAN with spin–orbit coupling, in the projected form, by second variation, summed by tetrahedra, without the spins' canting", "program": "dft", "known_error": "On 20 ferromagnetic metals in our tests, given their measured structures and orders, it had the measured easy direction for 16 and the anisotropy constant within a factor of two for 10, but another order can reverse its sign. r²SCAN has no unique form for spins that can tilt. On 60 random magnets with small cells, in the DFT code but with smearing, older PAW data and coarser k-meshes, the spin–orbit part in its multicollinear form, which we trust less, differed from the projected form's by a median of 21%, and had the other sign for 6."}, "notes": ["The anisotropy field is 2K/M, the magnetic hardness is √(K/μ₀M²), and the bound on the energy product is for a coercivity as large as that field.", "The anisotropy is for 0 K, and includes the dipolar energy. We haven't tested the orbital moments against measurements.", "The remaining notes are on the crystal's structure and ground state.", "r²SCAN puts the magnetic metals Cr, Fe and Co too low in energy beside many of their compounds, so one that has been made can seem unstable, most of all where that element is among its competing phases.", "r²SCAN can give a metal moments that are too large, or that the real one lacks, and can choose the wrong order."], "structure": {"cell": {"a": 4.922, "c": 4.039}, "sites": [["Co", "2c", "1/3", "2/3", 0.25], ["Ni", "6h", 0.8331, 0.6662, 0.25]], "relaxed_in": "r²SCAN", "starting_structure": "a calculated one from the Alexandria database"}, "values": {"anisotropy_constant_MJ_per_m3": 1.17, "anisotropy_energy_meV_per_magnetic_atom": 0.078, "easy_axis": "c", "direction_is_clear_of_the_k_point_error": true, "anisotropy_field_T": 2.6, "magnetic_hardness_parameter": 1.07, "bound_on_the_energy_product_kJ_per_m3": 256, "spin_magnetisation_T": 1.13, "orbital_moments_μB": {"spins along c": {"Co": 0.084, "Ni": 0.052}, "spins along a": {"Co": 0.085, "Ni": 0.049}}}, "measured": ["Measured on Co0.25Ni0.75 (alloy, fcc, Fm-3m): saturation moment per atom 0.876 μB (298 K).", "Measured on CoNi3 (alloy, Fm-3m): saturation moment per atom 0.9625 μB (magnetic induction)."], "ground_state": {"method": "r²SCAN", "program": "dft", "energy_above_hull_meV_per_atom": 37, "magnetic_order": "ferromagnetic"}, "notes_on_the_results": {"notes": ["Spin–orbit coupling is added to the collinear state by second variation. In r²SCAN the spin moments within atomic spheres are Co 2.07, Ni 0.79 μB. The magnetic atoms are taken to be those of Co and Ni.", "The easy axis is c. Spins at right angles to it, along a, cost 0.078 meV per magnetic atom more, so K = 1.17 MJ/m³, to within about 0.06 from the k-points and how they are summed.", "In meV per magnetic atom, the energy along a less that along c is made of +0.077 from spin–orbit coupling in second variation with smearing, +0.001 from removing the smearing and +0.000 from the dipolar fields between the atoms (without a sample's shape). Half the change in each element's spin–orbit energy is Co −0.005, Ni +0.082. That splits what two elements cause together equally between them, and would add up to the first part if second order were exact.", "Orbital moments are means over a site's atoms, projected on orthogonalised (Löwdin) atomic orbitals, in second variation, and positive where parallel to the atom's spin.", "The dipolar part is summed over the spin density of the run without spin–orbit coupling. It leaves out each atom's field on itself, taking an atom to be all the points that lie nearest to it.", "In its projected form, r²SCAN sees the spin density only along the direction that is being tested, so a tilt of the spins away from that direction has no exchange field. Symmetry lets the spins cant when they lie along some of these directions. The projected form leaves out the energy of that canting, which can exceed the whole anisotropy, and reverse its sign.", "The finest k-mesh has 15,552 points. The directions' energies are summed on it by tetrahedra, which have no smearing but converge more slowly with the k-mesh. The density, the spin and orbital moments and the elements' shares have a Gaussian smearing of 0.1 eV. The PAW data and the cutoff, of 561 eV, are the defaults of the DFT code.", "The remaining notes are on the crystal's structure and ground state.", "Another structure of this formula, one built by analogy with a form of CoPt₃, in space group R-3m, lies 21 meV per atom below the crystal."]}, "run_times": {"this_property": ["r²SCAN single point (8 atoms, 576 k-points, spin-polarised): 36 s on 4 vCPUs (Intel Xeon).", "NumPy and SciPy, dipolar sum over the spin density: 6 s on 4 vCPUs (Intel Xeon).", "r²SCAN single point with force-theorem magnetic anisotropy, continued from the converged state, 2 runs (8 atoms, 576 k-points, spin-polarised): 4.6 min (4,608-point k-mesh for the non-self-consistent bands) and 9.4 min (15,552-point k-mesh for the non-self-consistent bands) on 4 vCPUs (Intel Xeon).", "Together these used 59 vCPU-minutes."]}}